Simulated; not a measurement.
{"formula": "Ba8AgAu2N", "space_group": "Cmmm", "property": "plasma frequency and Fermi velocity", "method": {"name": "r²SCAN", "program": "The DFT code and BoltzTraP2 26.3.1", "known_error": "In our tests on 28 metals, its plasma frequencies missed the measured ones by 13% in the median and were mostly too high, most of all in the magnets Fe and FeSn, at 1.7 and 2.6 times the measured."}, "notes": ["BoltzTraP2 interpolated the bands from 5960 irreducible k-points. The sums over the Fermi surface are at 300 K, without spin–orbit coupling. The plasma frequency is Drude's, unscreened. All electrons are taken to have one mean free path λ, which isn't calculated. Correlations that make electrons heavier are left out."], "structure": {"cell": {"a": 10.511, "b": 10.832, "c": 9.398}, "sites": [["Ba", "4i", 0, 0.3075, 0], ["Ba", "4j", 0, 0.2649, 0.5], ["Ba", "8o", 0.1874, 0, 0.2879], ["Ag", "2a", 0, 0, 0], ["Au", "4l", 0, 0.5, 0.2696], ["N", "2d", 0, 0, 0.5]], "relaxed_in": "r²SCAN", "starting_structure": "a calculated one from the Alexandria database"}, "values": {"plasma_frequency_eV": 1.66, "rms_fermi_velocity_1e5_m_per_s": 2.3, "resistivity_times_mean_free_path_1e-16_ohm_m2": 45.4, "lowest_plasma_frequency_eV": 1.54, "highest_plasma_frequency_eV": 1.83, "resistivity_times_mean_free_path_along_best_axis_1e-16_ohm_m2": 37.3, "resistivity_times_mean_free_path_along_worst_axis_1e-16_ohm_m2": 52.4}, "ground_state": {"method": "r²SCAN", "program": "dft", "energy_above_hull_meV_per_atom": 59, "magnetic_order": "none"}, "notes_on_the_results": {"notes": ["The plasma frequency is 1.83 eV along c, 1.59 along a and 1.54 along b, with a root mean square of 1.66. On their own k-mesh, these sums have 0.89 states per eV and atom at the Fermi level.", "The resistivity times λ is 37.3 × 10⁻¹⁶ Ω m² along c, 49.7 along a and 52.4 along b, with a harmonic mean of 45.4.", "The remaining notes are on the crystal's structure and ground state.", "The crystal's relaxation began in space group P2/m with 12 atoms in the primitive cell, and ended within 0.03 Å of the higher symmetry of space group Cmmm."]}, "run_times": {"this_property": ["r²SCAN single point with band energies, 15 runs (12 atoms, 96 k-points): from 18 s (bands at 50 k-points) to 2.0 min (bands at 1,490 k-points) on 16 vCPUs, summing to 16 min.", "BoltzTraP2, band interpolation and Boltzmann transport, 5 runs (12 atoms, 8 bands): from 2 s (50 irreducible k-points) to 22 s (2,176 irreducible k-points) on 4 vCPUs (AMD EPYC), summing to 33 s.", "BoltzTraP2, band interpolation and Boltzmann transport (12 atoms, 8 bands, 5,960 irreducible k-points): 84 s on 32 vCPUs (AMD EPYC).", "Together these used 5.1 vCPU-hours."]}}